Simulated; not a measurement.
{"formula": "Cd2ZnSe2S", "space_group": "Cmc2_1", "property": "dielectric response", "method": {"name": "r²SCAN perturbation theory for the field, and r²SCAN+rVV10 finite displacements for the vibrations, at 0 K", "program": "dft", "known_error": "In our tests against measurements, in r²SCAN, electronic permittivities of main-group and closed-shell compounds were typically 4% too high (65 crystals), and static ones under 20 were 4% off (85, mostly measured at room temperature)."}, "notes": ["In our tests on crystals that have gaps under 1.5 eV and no Pb or Bi, the electronic permittivity was up to 40% off.", "The indices and the reflectance, at normal incidence, hold well below the gap and above the vibrations, and the polarisability is by Clausius and Mossotti's relation. A single permittivity is a mean over directions, and the single index and the reflectance follow from the mean electronic permittivity. The principal indices are listed lowest first, and the birefringence is their spread.", "Tensors have x along a and y in the plane of a and b, and a Born tensor is that of the atom at its site's listed position, with a row for each direction of the field.", "The listed frequencies are harmonic, at Γ and transverse, with each degenerate set given once. Stability away from Γ wasn't calculated.", "The static permittivity is for a cell that keeps its shape, so it leaves out any part from a piezoelectric strain.", "The remaining notes are on the crystal's structure and ground state.", "The gap in r²SCAN+rVV10 is typically 20 to 30% too narrow, by our tests."], "caution": "Some of these results are doubtful; see the notes after them.", "structure": {"cell": {"a": 12.505, "b": 7.166, "c": 6.708}, "sites": [["Cd", "8b", 0.1588, 0.1754, 0], ["Zn", "4a", 0, 0.3515, 0.4833], ["Se", "8b", 0.1557, 0.1793, 0.6059], ["S", "4a", 0, 0.3563, 0.1348]], "relaxed_in": "r²SCAN+rVV10", "starting_structure": "a calculated one from the Alexandria database"}, "values": {"static_permittivity": 9.41, "electronic_permittivity": 6.06, "ionic_permittivity": 3.34, "refractive_index": 2.46, "principal_refractive_indices": [2.453, 2.461, 2.471], "birefringence": 0.018, "reflectance_below_the_gap": 0.178, "electronic_polarisability_Å3_per_formula_unit": 22.5, "static_permittivity_tensor": [[9.31, 0, 0], [0, 9.16, 0], [0, 0, 9.75]], "electronic_permittivity_tensor": [[6.11, 0, 0], [0, 6.02, 0], [0, 0, 6.06]], "born_charges_e": [{"site": "Cd", "mean": 2.19, "tensor": [[2.14, -0.01, -0.02], [0.07, 2.16, 0.01], [0.06, -0.04, 2.26]]}, {"site": "Zn", "mean": 2.06, "tensor": [[2.12, 0, 0], [0, 2.0, 0.02], [0, -0.08, 2.07]]}, {"site": "Se", "mean": -2.07, "tensor": [[-2.11, 0.09, -0.09], [0.03, -2.02, 0.06], [-0.03, 0.01, -2.09]]}, {"site": "S", "mean": -2.29, "tensor": [[-2.18, 0, 0], [0, -2.27, 0.12], [0, 0.04, -2.42]]}], "infrared_active_frequencies_cm-1": [40, 56, 67, 69, 73, 75, 88, 132, 137, 144, 163, 170, 171, 178, 185, 186, 188, 204, 204, 207, 271, 276, 291, 308, 309], "permittivity_that_each_adds": [0.0, 0.0, 0.03, 0.02, 0.01, 0.0, 0.04, 0.02, 0.03, 0.05, 0.01, 0.33, 0.8, 0.66, 0.06, 0.04, 0.02, 0.06, 0.47, 0.01, 0.18, 0.17, 0.22, 0.0, 0.1], "other_optical_frequencies_cm-1": [39, 59, 69, 133, 175, 181, 204, 265], "highest_polar_longitudinal_frequency_cm-1": 322}, "ground_state": {"method": "r²SCAN+rVV10", "program": "dft", "energy_above_hull_meV_per_atom": 22, "magnetic_order": "none"}, "notes_on_the_results": {"notes": ["The least direct gap is only 1.47 eV in r²SCAN, whose gaps are usually too narrow, so the electronic permittivity and the figures that follow from it may be too large. In our tests r²SCAN's ε∞ was 7% above measurement in GaAs, but 29% in Cu₂O, whose band edge has d states.", "Of the 3.34 that the ions add to the mean permittivity, 0.80 comes from the vibration at 171 cm⁻¹ (kinetic energy 62% Se and 32% Cd), 0.66 from that at 178 cm⁻¹ (64% Se and 30% Cd) and 0.47 from that at 204 cm⁻¹ (56% Se and 38% Zn). The lowest vibration that adds 0.1 or more is at 170 cm⁻¹ (78% Se and 22% Cd), and adds 0.33. The polar vibrations' mean frequency, weighted by what each adds and taken over inverse squares, is 190 cm⁻¹. That leaves out those under 132 cm⁻¹, which together add only 0.10.", "The lowest optical vibration's kinetic energy is 61% Cd and 28% Se, and the highest one's 81% S and 17% Zn."]}, "run_times": {"this_property": ["r²SCAN+rVV10 finite-difference Γ-point phonons with their ground state (12 atoms, 96 k-points): 8.4 min on 4 vCPUs (Intel Xeon 6975P-C).", "r²SCAN DFPT permittivity and Born charges with their ground state (12 atoms, 96 k-points, further k-points of its own for the field's response): 3.4 min on 4 vCPUs (Intel Xeon 6975P-C).", "Together these used 47 vCPU-minutes."]}}